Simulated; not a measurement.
{"property": "capture of carriers at a defect's level", "host": "β-Ga₂O₃", "formula": "Ga2O3", "space_group": "C2/m", "defect": "Ca on a site of Ga next to In on a site of Ga", "symbol": "Ca_Ga–In_Ga", "level": "(0/-1)", "lies_on": "site 2 of Ga's 2 kinds (6 O at a mean 2.00 Å in the crystal) and site 2 of Ga's 2 kinds (6 O at a mean 2.00 Å in the crystal)", "series": ["Capture at the levels of Ca_Ga–In_Ga in β-Ga₂O₃", "Capture at the (0/-1) level of Ca_Ga in β-Ga₂O₃, alone and with a neighbouring defect", "Capture at the (0/-1) level of In_Ga in β-Ga₂O₃, alone and with a neighbouring defect"], "method": "Every value is calculated by DFT, and not measured, in our plane-wave PAW DFT code. Each is under its method's name: the screened hybrid HSE06; DD-r²SCAN, which is r²SCAN with a share of 1/ε∞ = 0.265 of unscreened exact exchange; the middle-range hybrid HISS; or plain r²SCAN, whose gap is too narrow. The cell has 170 sites, on r²SCAN's lattice, with one mean-value k-point and smooth cutoffs centred on 510 eV (HSE06 and HISS) and 540 eV (DD-r²SCAN and r²SCAN). Each charge's start came from a search of many sites, shapes and spins in r²SCAN and HSE06, on an earlier build. HSE06 relaxed those starts. To find two states that a downhill path joins, one charge's structure is then given the other charge and relaxed. Each method relaxed both states at those spins, and followed each along the line through the minima, with closed shells kept unpolarised. Lower electronic states were searched for at both minima's structures, and not at the other points. The points take a looser SCF tolerance than the default, which moved a test's energy by under 0.2 meV. Where the carrier leaves its orbital on the defect, the difference of the two curves is extended as a straight line. Levels have Kumagai and Oba's correction (Phys. Rev. B 89, 195205), and count from that method's own band edges. The ions beyond the cell are added, as a second vibration that a point charge displaces, to the relaxation energies, Huang–Rhys factors, light, barriers and cross-sections. Cross-sections follow Alkauskas, Yan and Van de Walle (Phys. Rev. B 90, 075202), on each method's anharmonic curves. All take HSE06's electron–phonon coupling with the bands within 26 meV of the edge, uncorrected for the cell's charge, and a point charge's Sommerfeld factor at HSE06's harmonic mean mass. That analysis is by our own code. There is no spin–orbit coupling, dispersion term, vibrational entropy or narrowing of the gap by vibrations.", "lab_check": {"result": "This kind missed most of the marks that were set before it was compared with measurements. Only its levels passed. The figures are HSE06's, mostly for Si, Ge and GaN, and no gate oxide or silicon nitride was checked.", "levels": "Passed in HSE06 and DD-r²SCAN, and missed in the other two. 55 of 57 were found, and missed by 0.13 eV on average (10% of the gap), and by up to 0.67. DD-r²SCAN's missed by 0.13, HISS's by 0.18 and r²SCAN's by 0.28. Differences within a host missed by 0.14 eV, which is 90% of their mean size, though those over 0.2 eV had the right sign in 93% of pairs. The only three in oxides (Ga₂O₃ and ZnO) were all about 0.4 eV too shallow (34 to 71% of their depth). HSE06's gaps of GaN and AlN are 8% too narrow, and the other hybrids' 5 to 16% too wide. Oxides' gaps may be further off.", "relaxation_energies": "Missed. 20 were too large by 0.17 eV on average (53% of the measured mean), as an offset and not a factor, and the other hybrids' were larger still. In GaN about 0.07 eV of that comes from how the measured ones are defined. Changes within a host were good to 28%, and those over 0.1 eV had the right sign in 96% of pairs. Ten phonon energies were 37% too low, largely as they leave out the ions beyond the cell.", "light": "Missed. All 16 energies were too low, by 0.45 eV on average (17%; DD-r²SCAN's missed by 12% and HISS's by 11%) and by up to 1.3 in ZnO, though changes over 0.2 eV within a host all had the right sign. Ten widths in GaN were within 11% on average, but their order was unreliable.", "cross_sections": "Missed badly. 30 of 44 got a value. The 16 that release under three times their relaxation energy were off by a median factor of 10, and by up to 10⁵. The other 14 were off by a median factor of about 6,000, and by up to 10¹⁰ or more, nearly all too low, as were all 7 at attractive centres.", "barriers": "Missed. The cross-sections' own had a value for only 11, which missed by 0.02 eV on average, or as much as their size. Of the 16 classical barriers on the curves, 8 were under 0.1 eV, and the rest were 0.12 to 2.3 eV. So a high barrier or a small cross-section here doesn't show that the real capture is slow."}, "known_error": "A random sample, of 69 levels of 25 defects, was repeated in HSE06 in a cell about twice as large, at one k-point. In gaps over 2 eV the levels moved by 0.3% of the gap on average, the relaxation energies by 1.5% of their mean and the barriers by 5% of theirs. In narrower gaps those were 1.3%, 7% and 27%, the last mostly in a few cases. Cross-sections typically moved under twofold, but at worst by over 10⁵ (in Ge). By the later, fuller set of those repeats, about one in nine distances between the minima, and one in seven Huang–Rhys factors, moved by 10% or more. Searching 26 crossings in all coordinates changed their barriers by about 20% of their mean, and lowered 5 by over 0.1 eV. In a small cell, VASP's HSE06 repeated 172 sums of the two relaxation energies to 0.3% of their mean in the wider gaps, and to 0.5% in the narrower. In one more it ended in another electronic state, and was 55% higher. A barrier that rests on an extended curve is rough. Searching 61 defects again, with three times the random moves, found a lower state at 7 of their 183 stable charges (4%).", "definitions": "Q is the mass-weighted distance along the straight line from the higher charge's minimum (x = 0) to the lower's (x = 1). A charge's relaxation energy is its energy at the other's structure above its own minimum. Its phonon energy is from the cell's curvature along Q about that minimum, and its Huang–Rhys factor counts the phonons in its relaxation. A barrier on the curves is the least classical energy at which the two states meet, with the carrier at its band's edge. Tunnelling or a crossing off the line can make a real activation energy far lower, and a repulsive centre's field adds to it. Marcus's is (released − λ)²/4λ, for the mean relaxation energy λ, where the two are within twofold. A capture is inverted if it releases more than the final charge's relaxation energy. Light's energies are vertical ones, between the level and that band's edge. They're given where they lie in the gap and both charges keep the carrier on the defect, and don't show that it glows. A width is at half height, for a Gaussian. It takes one vibration along the line for all those in the cell, and so is narrower than they would give wherever soft and stiff ones both take part. A cross-section is for direct capture by many phonons alone, into one final structure, and is the coefficient over √(3kT/m), with the density-of-states mass. It leaves out capture through excited or hydrogen-like states, other vibrations, Auger capture and light, so a real one can be far larger. The carrier is taken to be in its band, though many oxides trap holes by themselves. A host's atom between the sites, with an empty site beside it, has sometimes just swung aside by about 1 Å, with its bonds whole. A small v is a vacancy.", "notes_with_values_in_HSE06_unless_they_name_another_method": ["In this host HSE06 traps a hole with no defect, about 0.24 eV from its band's edge. So a defect binds one only by as much as its level is deeper than that.", "Some of these results are doubtful; see the notes after them."], "band_gap_eV": {"HSE06": 4.21, "DD-r²SCAN": 5.54, "HISS": 5.39, "r²SCAN": 3.02}, "level_above_valence_band_eV": {"HSE06": 0.78, "DD-r²SCAN": 1.57, "HISS": 1.4, "r²SCAN": 0.18}, "distance_between_the_minima_u½Å": {"HSE06": 2.76, "DD-r²SCAN": 2.89, "HISS": 2.96, "r²SCAN": 0.78}, "longest_move_of_an_atom_Å": {"HSE06": 0.22, "DD-r²SCAN": 0.23, "HISS": 0.23, "r²SCAN": 0.04}, "part_of_each_relaxation_energy_from_ions_beyond_the_cell_eV": 0.3, "states": [{"charge": 0, "net_spin_μB": 1, "structure_in_HSE06": "One Ca lies on a 6-fold site of Ga, with 6 O at 2.14 to 2.32 Å. One In lies on a 6-fold site of Ga, with 6 O at 2.08 to 2.21 Å. Those two atoms are 3.19 Å apart.", "relaxation_is_a_rough_one_from_an_extended_curve_in": "HSE06 and r²SCAN", "relaxation_energy_eV": {"HSE06": 0.92, "DD-r²SCAN": 1.21, "HISS": 1.32, "r²SCAN": 0.36}, "phonon_energy_meV": {"HSE06": 29, "DD-r²SCAN": 31, "HISS": 31, "r²SCAN": 27}, "Huang_Rhys_factor": {"HSE06": 25.0, "DD-r²SCAN": 34.0, "HISS": 37.0, "r²SCAN": 6.0}}, {"charge": -1, "net_spin_μB": 0, "structure_in_HSE06": "One Ca lies on a 6-fold site of Ga, with 6 O at 2.15 to 2.32 Å. One In lies on a 6-fold site of Ga, with 6 O at 2.08 to 2.22 Å. Those two atoms are 3.23 Å apart.", "relaxation_energy_eV": {"HSE06": 1.31, "DD-r²SCAN": 1.44, "HISS": 1.51, "r²SCAN": 0.4}, "phonon_energy_meV": {"HSE06": 35, "DD-r²SCAN": 36, "HISS": 36, "r²SCAN": 37}, "Huang_Rhys_factor": {"HSE06": 32.0, "DD-r²SCAN": 36.0, "HISS": 37.0, "r²SCAN": 6.4}}], "electron_capture": {"reaction": "Ca_Ga–In_Ga(0) + e⁻ → Ca_Ga–In_Ga(-1)", "centre": "neutral", "energy_released_eV": {"HSE06": 3.43, "DD-r²SCAN": 3.98, "HISS": 4.0, "r²SCAN": 2.84}, "barrier_rests_on_an_extended_curve_in": "r²SCAN", "barrier_on_the_curves_eV": {"r²SCAN": "over 2.5"}, "Marcus's_barrier_eV": {"HSE06": 1.2, "DD-r²SCAN": 1.32, "HISS": 1.18, "r²SCAN": "over 2.5"}, "emitted_light_eV": {"HSE06": 2.12, "DD-r²SCAN": 2.53, "HISS": 2.49, "r²SCAN": 2.45}, "its_width_at_0_K_eV": {"HSE06": 0.57, "DD-r²SCAN": 0.59, "HISS": 0.59, "r²SCAN": 0.4}, "absorbed_light_that_frees_the_carrier_eV": {"DD-r²SCAN": 5.19, "HISS": 5.32}, "direct_multiphonon_cross_section_at_300_K_cm²": {"HSE06": "under 1e-24", "DD-r²SCAN": "under 1e-24", "HISS": "under 1e-24", "r²SCAN": "under 1e-24"}, "in_HSE06": {"coupling_eV_per_u½Å": 0.0047, "coupling_taken_at": "Ca_Ga–In_Ga(0)", "Sommerfeld_factor_at_300_K": 1.0}}, "hole_capture": {"reaction": "Ca_Ga–In_Ga(-1) + h⁺ → Ca_Ga–In_Ga(0)", "centre": "attractive", "energy_released_eV": {"HSE06": 0.78, "DD-r²SCAN": 1.57, "HISS": 1.4, "r²SCAN": 0.18}, "barrier_rests_on_an_extended_curve_in": "HSE06, DD-r²SCAN, HISS and r²SCAN", "barrier_on_the_curves_eV": {"HSE06": 0.01, "DD-r²SCAN": 0.02, "HISS": 0.0, "r²SCAN": 0.02}, "Marcus's_barrier_eV": {"HSE06": 0.03, "DD-r²SCAN": 0.01, "HISS": 0.0, "r²SCAN": 0.03}, "emitted_light_eV": {"DD-r²SCAN": 0.35, "HISS": 0.07}, "absorbed_light_that_frees_the_carrier_eV": {"HSE06": 2.09, "DD-r²SCAN": 3.01, "HISS": 2.9, "r²SCAN": 0.58}, "doubts_on_the_cross_section": "A value over 1.1e-14 cm² passes what s-wave scattering allows at 300 K, so it only shows that the capture is very fast.", "direct_multiphonon_cross_section_at_300_K_cm²": {"HSE06": 1.1e-12, "DD-r²SCAN": 7.5e-13, "HISS": 1.3e-12, "r²SCAN": 8e-14}, "its_range_among_the_hybrids_in_decades": 0.2, "in_HSE06": {"coupling_eV_per_u½Å": 0.036, "coupling_taken_at": "Ca_Ga–In_Ga(0)", "Sommerfeld_factor_at_300_K": 28.0, "coefficient_at_300_K_cm³_per_s": 6.5e-06, "cross_section_cm²": {"150 K": 2.4e-12, "450 K": 6.5e-13}, "its_activation_energy_near_300_K_eV": -0.03}}, "agreement_between_methods": {"the_level_lies": {"in the gap's lower half": "HSE06, DD-r²SCAN, HISS and r²SCAN"}, "the_lower_barrier_on_the_curves_is": {"the hole's": "HSE06, DD-r²SCAN, HISS and r²SCAN"}, "the_electron's_capture_is": {"inverted": "HSE06, DD-r²SCAN, HISS and r²SCAN"}, "the_hole's_capture_is": {"not inverted": "HSE06 and r²SCAN", "inverted": "DD-r²SCAN and HISS"}, "range_of_λ_among_the_hybrids_as_percent_of_its_mean": 23}, "atoms_in_HSE06": {"orbital_that_takes_the_carrier": "By Löwdin's projections at x = 0.5 and one k-point, which can make like atoms differ, it has 67% on O9 (mostly p) and 9% on O13 (mostly p), and 4% on the half of the atoms that is furthest from the defect.", "bonds_and_near_distances_that_change_most_Å_from_0_to_-1": ["O9–Ga1 2.063 → 1.883", "O9–Ca1 2.317 → 2.196", "Ga1–O14 1.960 → 2.081", "Ga2–O9 1.903 → 1.792", "O11–Ga3 2.087 → 2.029", "Ga2–O12 1.811 → 1.863"], "columns": "atom | place at x = 0, in Å from the defect's middle | move to x = 1, in Å | moments at x = 0 and 1, in μB | Bader charges likewise", "nearest_atoms": ["Ca1 | -0.89 -0.75 -1.09 | 0.01 -0.03 -0.03 | 0.01 0.00 | 1.58 1.58", "In1 | 0.89 0.75 1.09 | 0.00 0.00 0.01 | 0.00 0.00 | 2.01 2.01", "O1 | 2.94 0.74 1.47 | 0.00 0.01 0.00 | 0.00 0.00 | -1.34 -1.34", "O2 | 0.51 2.43 2.30 | 0.01 0.00 0.01 | 0.00 0.00 | -1.33 -1.34", "O3 | 0.47 -0.92 2.31 | -0.01 0.00 0.01 | 0.00 0.00 | -1.33 -1.34", "O4 | -1.11 0.95 0.40 | 0.00 0.00 0.00 | 0.00 0.00 | -1.36 -1.36", "O5 | -3.00 -0.77 -1.44 | -0.01 0.00 0.02 | 0.01 0.00 | -1.36 -1.37", "O6 | 1.20 -0.92 -0.29 | 0.01 0.02 0.03 | 0.01 0.00 | -1.36 -1.36", "O8 | 1.05 2.40 -0.36 | 0.01 0.00 0.00 | 0.00 0.00 | -1.34 -1.35", "O9 | -0.47 -2.62 -2.39 | 0.09 0.05 0.09 | 0.80 0.00 | -0.82 -1.37", "O10 | -0.99 -2.49 0.44 | 0.00 0.01 0.02 | 0.00 0.00 | -1.36 -1.36", "Ga1 | -0.87 -3.96 -0.88 | 0.02 0.10 -0.14 | 0.01 0.00 | 2.05 2.05", "Ga2 | -1.03 -2.32 -4.18 | 0.07 -0.02 0.21 | 0.01 0.00 | 1.97 1.96", "O11 | 1.06 -3.87 -0.34 | 0.02 -0.01 0.02 | 0.01 0.00 | -1.35 -1.35", "O12 | 0.39 -2.29 -5.30 | -0.01 0.00 0.04 | 0.00 0.00 | -1.34 -1.35", "O13 | 1.88 -3.78 -3.38 | 0.09 -0.04 -0.04 | 0.05 0.00 | -1.32 -1.34", "Ga3 | 0.92 -5.38 1.10 | -0.02 0.02 -0.03 | 0.00 0.00 | 2.05 2.05"]}, "curves_in_HSE06": {"columns": "x | Q in u½Å | the cell's energy in eV above its own minimum, of Ca_Ga–In_Ga(0) | of Ca_Ga–In_Ga(-1). Brackets mark a point that the curve leaves out, as one charge's electrons are changing their state there or before it, and a dash one that wasn't obtained.", "points": ["-1.86 | -5.12 | 2.601 | 6.868", "-1.36 | -3.75 | 1.398 | 4.910", "-0.89 | -2.45 | 0.598 | 3.286", "-0.44 | -1.20 | 0.145 | 1.991", "0.25 | 0.69 | 0.047 | 0.583", "0.50 | 1.38 | 0.180 | 0.266", "0.75 | 2.07 | 0.368 | 0.068", "1.00 | 2.76 | (0.524) | 0.000", "1.36 | 3.75 | (0.732) | 0.152", "1.71 | 4.71 | – | 0.615", "2.06 | 5.67 | – | 1.414", "2.41 | 6.65 | – | 2.615"]}, "host_crystal": {"primitive_cell_Å": ["0.0000 3.0398 0.0000", "-1.3888 0.0000 5.6410", "6.1283 -1.5199 0.0022"], "supercell_matrix": [[-2, -2, -1], [-4, 1, 0], [1, -1, -2]], "nearest_image_Å": 12.6, "means_over_directions_in_r²SCAN": {"optical_permittivity": 3.78, "static_permittivity": 11.0, "mean_longitudinal_optical_phonon_meV": 80}, "masses_of_one_band_and_valley_in_HSE06": {"electron": {"density_of_states": 0.27, "harmonic_mean": 0.27}, "hole": {"density_of_states": 3.7, "harmonic_mean": 3.6}}}, "notes_on_the_results": {"notes_with_values_in_HSE06_unless_they_name_another_method": ["In DD-r²SCAN the carrier changes its orbital on the defect between the minima. The curves keep to one orbital, so barriers beyond that change are less sure."]}, "run_times": ["HSE06 relaxation and search for lower electronic states in our DFT code, 3 runs (170 atoms): 23 to 41 s each on one H100.", "HSE06 in our DFT code: both charges' relaxations, the points of both curves, and the searches for lower electronic states (170 atoms): 262 s on one H100.", "HSE06 relaxation of the perfect supercell, and band edges in the primitive cell, in our DFT code (170 atoms): 19 s on one H200.", "HSE06 electron–phonon couplings with the band edges in our DFT code (170 atoms): 205 s on one H100.", "DD-r²SCAN in our DFT code: both charges' relaxations, the points of both curves, and the searches for lower electronic states (170 atoms): 323 s on one H100.", "DD-r²SCAN relaxation of the perfect supercell, and band edges in the primitive cell, in our DFT code (170 atoms): 17 s on one H200.", "HISS in our DFT code: both charges' relaxations, the points of both curves, and the searches for lower electronic states (170 atoms): 311 s on one H100.", "HISS relaxation of the perfect supercell, and band edges in the primitive cell, in our DFT code (170 atoms): 51 s on one H200.", "r²SCAN in our DFT code: both charges' relaxations, the points of both curves, and the searches for lower electronic states (170 atoms): 1,136 s on 32 vCPUs (AMD EPYC 9755).", "r²SCAN relaxation of the perfect supercell, and band edges in the primitive cell, in our DFT code (170 atoms): 20 s on 32 vCPUs (AMD EPYC)."]}